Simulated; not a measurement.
{"formula": "PtSbAs", "space_group": "P2_13", "property": "spin–orbit splittings at the band edges", "method": {"name": "r²SCAN with spin–orbit coupling", "program": "dft", "known_error": "In our tests on 11 semiconductors with no atom heavier than tellurium, r²SCAN's split-off energies were typically 5% under the measured ones (in Carrier and Wei, arXiv:cond-mat/0403409), while its gaps are usually too narrow, and its spin splittings have had only one test against measurement (Sakano et al., arXiv:1205.3005)."}, "notes": ["The bands, and so the gap, were made self-consistent with spin–orbit coupling, with no atom moved.", "Coordinates of k are in the reciprocal axes of the conventional cell."], "caution": "The crystal's structure or ground state is in some doubt; see the notes after the results.", "structure": {"cell": {"a": 6.26}, "sites": [["Pt", "4a", 0.0088, 0.0088, 0.0088], ["Sb", "4a", 0.3801, 0.3801, 0.3801], ["As", "4a", 0.621, 0.621, 0.621]], "relaxed_in": "r²SCAN", "starting_structure": "a guess, made by putting other elements into another crystal's structure, and relaxing or resizing it with learned potentials"}, "values": {"r²SCAN_gap_without_the_coupling_eV": 0.14, "r²SCAN_gap_with_the_coupling_eV": 0.14, "valence_top_at": "near k = (0.36, 0, 0.33)", "conduction_bottom_at": "near k = (0.49, 0.49, 0.49)", "valence_spin_splitting_meV": 81, "conduction_spin_splitting_meV": 6}, "ground_state": {"method": "r²SCAN", "program": "dft", "energy_above_hull_meV_per_atom": 19, "magnetic_order": "none"}, "notes_on_the_results": {"notes": ["Without the coupling, neither edge is a threefold level that lies clear of the other bands, so no split-off energy is given.", "Spins at the valence edge: the band's two branches lie 81 meV apart. The edge is a valley away from the k-points at which time reversal makes them meet, so it has no linear coefficient.", "Spins at the conduction edge: the next level's spin isn't opposed to the edge's. The edge and the nearest level with an opposed spin lie 6.2 meV apart. The edge lies 0.012 Å⁻¹ from R, where time reversal makes them meet, and 3.1 meV lower than the band there. At R the level is fourfold, or nearly, so no one linear coefficient describes it.", "The remaining notes are on the crystal's structure and ground state.", "Without spin–orbit coupling, a narrow gap in r²SCAN of a compound of Sb, Te, Hg or Tl can be too wide as well as too narrow."]}, "run_times": {"this_property": ["r²SCAN+SOC single point with band energies (12 atoms, 54 k-points, with a search for the band edges over many further k-points): 52 s on 16 vCPUs (AMD EPYC)."]}}